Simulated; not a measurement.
{"material": "amorphous SiO₂/largely crystalline HfO₂ with an oxide layer of 75% Lu and 25% Be", "family": "dipole layers between amorphous silica and largely crystalline hafnia", "design": {"dopant": "Lu", "codopant": "Be", "share": 25}, "added_cations_1e14_per_cm2": {"Be": 1.81, "Lu": 5.44}, "method": "Learned potentials made this structure. NEP89 quenched the two films, and PET-MAD relaxed them, and then, with every mass set to 25 u, melted the middle of the stack at 5000 K, held it at 3200 K for 4.5 ps, cooled it to 1400 K in 9 ps and then to 100 K, and relaxed it. r²SCAN at 500 eV (PAW, Γ point, dipole correction) then relaxed it for up to 12 steps, towards 0.12 eV/Å. Atoms tagged 0 stayed where the potentials put them, and those tagged 2 moved as one body. The undoped stacks' and crystalline oxides' values were calculated beforehand in the DFT code, with the same PAW files. A threshold shift is the vacuum step of a blank, which is the same stack with a layer of HfO₂, less this stack's.", "check_against_measurements": "This method missed its check: for six elements, differences between mean shifts were 0.32 V off, where 0.25 was allowed and predicting no change gives 0.44. That supports a large change's direction, and not its size. The other quantities are unchecked. No measured shift was compared for Be. No measured shift was compared for Lu.", "limits": "There is no silicon channel, gate metal or fixed charge, and the layer was put at the interface by hand. The potentials have no explicit long-range electrostatics. PET-MAD's energies favour large dipoles more than r²SCAN's do, so it probably exaggerates differences between layers. The slab's free faces can set its gap. The melt's height is fixed by an assumed volume for each oxide, which the added thickness mostly repeats.", "note": "This is one small glass. Its step scatters from glass to glass by 0.6 to 1.2 V, depending on the layer, so only the mean of many is a prediction. A state's shares are as the DFT code divides it among the atoms, and another division would give other shares.", "zero_of_the_shifts": "The blank only adds HfO₂ to HfO₂, which should shift nothing, yet its vacuum step lies 0.26 ± 0.05 V from that of the stack with no layer, for an unknown cause. So the zero of these shifts is unsure by about that much, and those from the blank were mostly more negative than the measured ones. This layer's mean shift is negative from the blank and positive from the stack with no layer, so the calculation doesn't show which way it moves a threshold.", "threshold_shift_of_all_cells_V": {"mean": -0.246, "standard_error": 0.077, "cells": 128, "mean_from_the_stack_with_no_layer": 0.019}, "r2SCAN": {"vacuum_step_hafnia_less_silica_eV": -0.651, "slab_gap_eV": 4.042, "highest_filled_state_shares": {"O": 0.94, "Si": 0.0, "Hf": 0.06, "Lu": 0.0, "Be": 0.0}, "lowest_empty_state_shares": {"O": 0.62, "Si": 0.3, "Hf": 0.01, "Lu": 0.06, "Be": 0.0}, "threshold_shift_V": -0.731, "largest_force_left_eV_per_angstrom": 0.175, "dopants": {"Be": {"effective_coordination_number": 2.88, "oxygen_bond_angstrom": 1.575, "share_of_its_oxygens_on_Si": 0.67, "share_of_its_oxygens_on_Hf": 0.5}, "Lu": {"effective_coordination_number": 5.0, "oxygen_bond_angstrom": 2.188, "share_of_its_oxygens_on_Si": 0.68, "share_of_its_oxygens_on_Hf": 0.54}}, "Si_O_Si_bridges": 37, "oxygens_on_one_Si": 21, "O_O_bonds": 0}, "structure_from_the_learned_potentials": {"cell_angstrom": [10.5, 10.5, 29.0], "elements": "O O O O O O O O Si O Si O O O Si O Si O O Si O Si O O Si Si Si O O O Si O O O Si O Si O O O Si O O O O O O O O Si Si Si Si O Si O O O O Si O O Si O Si O Si O O O Si Si Hf O O Hf Hf O O O O Hf O O O O O Hf O Hf O O O O Hf O O Hf O Hf O Hf O O O O O O Hf O O O O Hf Hf Hf O Hf O O Hf O O O Hf O Hf O O O Hf Hf O O Hf O Hf O O O Hf O Hf O Lu Lu O O Be O O O O Lu Lu O O Be Lu O O O Lu", "tags": "0010101011011011001010000001111001010101011010001010001011110011101010112121222212122121111211212112121222112222121121221121221221221121111212111111111111111111111", "positions_angstrom": [[5.346, 7.885, 5.611], [6.791, 5.822, 6.012], [8.622, 9.998, 10.147], [0.037, 2.566, 6.827], [5.927, 6.543, 11.729], [3.437, 4.273, 8.246], [9.747, 7.686, 16.228], [1.665, 0.792, 5.859], [2.34, 5.739, 16.293], [6.175, 0.768, 10.42], [1.586, 2.216, 6.621], [7.258, 5.259, 9.925], [1.864, 7.213, 15.6], [2.336, 8.826, 7.358], [7.367, 0.177, 9.583], [1.728, 3.335, 10.07], [7.77, 0.373, 6.46], [4.191, 5.452, 5.988], [4.982, 3.104, 14.689], [1.474, 7.513, 7.834], [4.867, 2.133, 12.379], [8.383, 5.905, 6.281], [7.542, 0.557, 8.055], [5.347, 9.317, 7.808], [9.937, 8.491, 6.071], [5.214, 8.133, 8.922], [2.143, 9.734, 5.996], [0.305, 3.913, 12.233], [3.681, 0.104, 11.178], [3.953, 8.209, 9.799], [10.485, 0.528, 11.944], [5.153, 6.782, 8.007], [8.458, 3.424, 8.147], [7.258, 6.0, 18.176], [2.932, 2.97, 9.061], [4.733, 0.486, 16.493], [5.375, 6.476, 6.41], [9.574, 0.755, 15.716], [8.534, 5.994, 7.906], [10.337, 6.578, 13.969], [9.028, 3.075, 6.649], [2.632, 2.897, 13.764], [9.841, 4.436, 9.892], [8.937, 9.77, 6.161], [5.361, 6.642, 14.227], [9.098, 7.178, 5.535], [3.725, 9.862, 5.555], [1.899, 6.135, 7.054], [0.602, 9.677, 11.195], [8.52, 4.809, 9.017], [4.676, 6.397, 12.757], [2.922, 4.879, 6.815], [5.168, 9.394, 6.179], [10.449, 7.977, 7.526], [2.177, 1.352, 14.122], [0.84, 8.941, 5.292], [6.645, 8.027, 9.711], [10.209, 1.772, 10.868], [9.37, 0.128, 13.024], [0.245, 3.348, 10.767], [6.382, 10.398, 5.746], [2.355, 1.893, 8.008], [0.319, 7.678, 15.011], [4.212, 2.381, 9.838], [4.161, 3.315, 13.319], [8.192, 1.866, 5.952], [4.659, 1.299, 10.952], [2.261, 3.598, 6.024], [1.352, 7.507, 9.457], [8.988, 4.465, 5.797], [5.578, 7.914, 15.225], [7.128, 6.729, 10.682], [4.012, 2.444, 23.283], [1.182, 1.058, 12.923], [2.724, 4.197, 23.653], [5.79, 7.528, 18.168], [1.347, 4.196, 22.183], [0.225, 9.446, 21.886], [8.005, 5.939, 21.692], [7.999, 9.441, 21.691], [4.423, 8.085, 16.4], [4.009, 9.444, 23.283], [5.694, 9.299, 14.411], [5.478, 5.945, 21.885], [5.163, 7.694, 23.704], [7.005, 4.294, 20.036], [2.751, 9.444, 21.7], [6.08, 4.125, 18.305], [1.674, 1.052, 15.647], [0.329, 0.85, 17.327], [6.998, 2.254, 17.593], [7.969, 7.693, 23.644], [6.857, 0.554, 20.019], [6.429, 4.499, 16.32], [1.346, 7.697, 22.184], [9.214, 7.632, 19.657], [2.718, 0.694, 23.654], [2.666, 9.478, 19.594], [1.582, 7.687, 19.997], [4.015, 5.944, 23.281], [1.579, 0.667, 20.086], [6.598, 4.196, 22.178], [6.621, 9.45, 18.04], [10.41, 7.697, 23.708], [5.165, 4.195, 23.705], [2.721, 7.697, 23.656], [1.688, 2.31, 18.054], [2.185, 4.221, 19.798], [9.258, 9.444, 23.275], [2.755, 5.948, 21.699], [0.227, 2.446, 21.887], [5.474, 9.446, 21.888], [4.673, 2.742, 18.719], [9.26, 2.445, 23.276], [5.741, 0.82, 18.313], [5.393, 0.756, 14.673], [5.161, 0.696, 23.707], [2.917, 2.231, 19.597], [7.968, 0.697, 23.64], [10.408, 0.695, 23.704], [0.533, 4.104, 18.233], [9.741, 5.666, 17.83], [7.971, 4.198, 23.653], [6.671, 7.81, 20.022], [6.591, 0.696, 22.175], [8.001, 2.453, 21.692], [8.021, 9.394, 19.577], [0.23, 5.947, 21.891], [10.412, 4.194, 23.706], [4.033, 0.412, 19.348], [1.344, 0.696, 22.182], [9.259, 5.943, 23.278], [9.653, 9.994, 18.412], [0.624, 9.232, 14.654], [6.594, 7.696, 22.174], [4.021, 8.001, 19.193], [3.06, 6.156, 19.611], [6.805, 7.495, 16.185], [1.956, 6.052, 17.896], [2.753, 2.442, 21.701], [8.6, 5.658, 19.714], [5.475, 2.446, 21.887], [8.273, 2.384, 15.997], [9.786, 2.609, 17.505], [9.909, 8.323, 10.071], [2.667, 8.787, 11.206], [3.415, 0.296, 14.069], [1.202, 4.611, 16.023], [5.067, 4.4, 15.594], [3.785, 5.191, 15.971], [3.454, 7.392, 12.55], [7.187, 1.438, 14.704], [1.734, 9.565, 17.701], [0.182, 4.553, 14.113], [2.833, 9.488, 15.818], [8.616, 7.123, 11.103], [10.021, 4.288, 19.905], [9.925, 10.377, 14.428], [8.254, 5.934, 16.24], [8.916, 4.08, 15.151], [4.214, 4.801, 12.725], [4.734, 5.641, 18.668], [0.14, 7.85, 18.177]]}, "structure_after_r2SCAN": {"cell_angstrom": [10.5, 10.5, 29.0], "elements": "O O O O O O O O Si O Si O O O Si O Si O O Si O Si O O Si Si Si O O O Si O O O Si O Si O O O Si O O O O O O O O Si Si Si Si O Si O O O O Si O O Si O Si O Si O O O Si Si Hf O O Hf Hf O O O O Hf O O O O O Hf O Hf O O O O Hf O O Hf O Hf O Hf O O O O O O Hf O O O O Hf Hf Hf O Hf O O Hf O O O Hf O Hf O O O Hf Hf O O Hf O Hf O O O Hf O Hf O Lu Lu O O Be O O O O Lu Lu O O Be Lu O O O Lu", "tags": "0010101011011011001010000001111001010101011010001010001011110011101010112121222212122121111211212112121222112222121121221121221221221121111212111111111111111111111", "positions_angstrom": [[5.346, 7.885, 5.611], [6.791, 5.822, 6.012], [8.818, 10.139, 10.162], [0.037, 2.566, 6.827], [6.164, 6.716, 11.785], [3.437, 4.273, 8.246], [10.63, 7.935, 16.218], [1.665, 0.792, 5.859], [3.204, 6.051, 16.402], [6.542, 1.219, 10.448], [1.586, 2.216, 6.621], [7.299, 5.308, 9.951], [2.76, 7.542, 15.717], [2.336, 8.826, 7.358], [7.605, 0.407, 9.619], [1.773, 3.383, 10.082], [7.77, 0.373, 6.46], [4.191, 5.452, 5.988], [5.548, 3.393, 14.66], [1.474, 7.513, 7.834], [5.169, 2.722, 12.201], [8.383, 5.905, 6.281], [7.542, 0.557, 8.055], [5.347, 9.317, 7.808], [9.937, 8.491, 6.071], [5.214, 8.133, 8.922], [2.143, 9.734, 5.996], [0.539, 4.195, 12.262], [4.27, 0.322, 11.403], [4.005, 8.296, 9.886], [10.947, 0.701, 12.155], [5.153, 6.782, 8.007], [8.458, 3.424, 8.147], [8.106, 6.289, 18.173], [2.932, 2.97, 9.061], [5.53, 0.836, 16.633], [5.375, 6.476, 6.41], [10.295, 1.044, 15.888], [8.534, 5.994, 7.906], [11.386, 6.874, 13.923], [9.028, 3.075, 6.649], [3.066, 3.229, 13.844], [9.808, 4.387, 9.949], [8.937, 9.77, 6.161], [5.998, 7.045, 14.307], [9.098, 7.178, 5.535], [3.725, 9.862, 5.555], [1.899, 6.135, 7.054], [0.973, 9.879, 11.299], [8.52, 4.809, 9.017], [5.098, 6.782, 12.979], [2.922, 4.879, 6.815], [5.168, 9.394, 6.179], [10.449, 7.977, 7.526], [2.782, 1.622, 14.177], [0.84, 8.941, 5.292], [6.684, 8.038, 9.648], [10.42, 1.901, 11.157], [9.975, 0.241, 13.329], [0.343, 3.485, 10.868], [6.382, 10.398, 5.746], [2.355, 1.893, 8.008], [1.244, 7.95, 15.04], [4.26, 2.394, 9.758], [4.596, 3.693, 13.385], [8.192, 1.866, 5.952], [4.999, 1.642, 10.971], [2.261, 3.598, 6.024], [1.371, 7.457, 9.435], [8.988, 4.465, 5.797], [6.352, 8.267, 15.319], [7.264, 6.826, 10.626], [4.97, 2.772, 23.366], [1.799, 1.236, 12.965], [3.681, 4.525, 23.736], [6.658, 7.843, 18.247], [2.304, 4.523, 22.266], [1.182, 9.774, 21.97], [8.962, 6.267, 21.775], [8.956, 9.768, 21.775], [5.263, 8.433, 16.554], [4.967, 9.772, 23.367], [6.39, 9.677, 14.535], [6.435, 6.272, 21.968], [6.121, 8.022, 23.787], [7.873, 4.637, 20.101], [3.708, 9.772, 21.783], [6.938, 4.437, 18.373], [2.354, 1.351, 15.718], [1.138, 1.199, 17.448], [7.891, 2.569, 17.745], [8.926, 8.02, 23.728], [7.775, 0.868, 20.106], [7.262, 4.658, 16.311], [2.304, 8.024, 22.268], [10.127, 7.959, 19.72], [3.676, 1.022, 23.738], [3.568, 9.812, 19.674], [2.485, 8.024, 20.075], [4.972, 6.272, 23.364], [2.481, 0.992, 20.169], [7.556, 4.523, 22.261], [7.502, 9.761, 18.128], [11.367, 8.024, 23.791], [6.123, 4.522, 23.788], [3.678, 8.025, 23.739], [2.54, 2.638, 18.143], [3.042, 4.554, 19.901], [10.215, 9.772, 23.359], [3.712, 6.276, 21.782], [1.185, 2.774, 21.97], [6.431, 9.774, 21.971], [5.544, 3.072, 18.804], [10.217, 2.773, 23.36], [6.633, 1.133, 18.44], [6.117, 1.146, 14.821], [6.118, 1.023, 23.79], [3.79, 2.57, 19.674], [8.925, 1.024, 23.724], [11.365, 1.023, 23.788], [1.376, 4.431, 18.324], [10.602, 6.008, 17.902], [8.928, 4.525, 23.737], [7.609, 8.082, 20.083], [7.548, 1.024, 22.258], [8.959, 2.781, 21.776], [8.921, 9.702, 19.659], [1.188, 6.275, 21.975], [11.37, 4.521, 23.79], [4.936, 0.751, 19.476], [2.302, 1.023, 22.266], [10.217, 6.271, 23.362], [10.537, 10.287, 18.497], [1.484, 9.534, 14.749], [7.551, 8.024, 22.258], [4.928, 8.325, 19.297], [3.945, 6.488, 19.699], [7.626, 7.791, 16.18], [2.831, 6.392, 17.992], [3.71, 2.77, 21.784], [9.444, 6.008, 19.761], [6.432, 2.774, 21.97], [9.069, 2.758, 16.09], [10.628, 2.96, 17.585], [10.18, 8.473, 10.235], [3.095, 9.153, 11.468], [4.149, 0.746, 14.155], [2.05, 4.959, 16.113], [5.852, 4.623, 15.65], [4.654, 5.494, 16.112], [3.939, 7.867, 12.875], [7.89, 1.874, 14.831], [2.616, 9.887, 17.789], [1.098, 4.795, 14.108], [3.661, 9.809, 15.91], [8.758, 7.223, 11.012], [10.861, 4.638, 19.979], [10.652, 10.585, 14.683], [9.138, 6.252, 16.269], [9.839, 4.414, 15.239], [4.456, 5.256, 13.058], [5.609, 5.961, 18.762], [1.04, 8.159, 18.227]]}, "run_times": ["melt and quench of 2 cells with the learned potential PET-MAD, 64 runs (163 atoms): 2,660 to 5,688 s each on 4 vCPUs (AMD EPYC, Intel Xeon).", "r²SCAN relaxation, 128 runs (163 atoms): 134 to 571 s each on 16 vCPUs (AMD EPYC, Intel Xeon).", "HSE06 single point, 4 runs (163 atoms): 427 to 854 s each on 16 vCPUs (AMD EPYC, Intel Xeon)."]}